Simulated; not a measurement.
{"formula": "Cs3Nb2AsSe11", "space_group": "Cc", "property": "the band gap as a Kohn–Sham gap plus an explicit derivative discontinuity", "method": {"name": "the GLLB-SC potential, starting from the crystal as relaxed in r²SCAN+rVV10", "program": "GPAW 26.7.0", "run_in": "GLLB-SC", "in_general": "Kuisma and colleagues' potential (2010) models exact exchange, and jumps when an electron is added. It runs self-consistently on the ground state's structure, in any antiferromagnetic order, without spin–orbit coupling. Against measured gaps (Tran and Blaha's list, 2017), at measured cells, ours err by 0.35 eV without bias for 29 common s–p semiconductors. They average 0.8 eV too high for 19 wide-gap insulators, and 0.9 too low for four copper(I) compounds. GPAW gives the levels and the discontinuity, and our own scripts find the band edges. Any check in JDFTx uses pseudopotentials from an atomic solver of our own, since it can't read GPAW's files."}, "values": {"band_gap_in_GLLB-SC_in_eV": 2.14, "excess_of_the_least_direct_gap_over_the_band_gap_in_GLLB-SC_in_eV": 0.1}, "structure": {"cell": {"a": 15.275, "b": 13.748, "c": 10.223, "beta": 98.51}, "sites": [["Cs", "4a", 0, 0.0682, 0], ["Cs", "4a", 0.1064, 0.4217, 0.7595], ["Cs", "4a", 0.2501, 0.0761, 0.6695], ["Nb", "4a", 0.1967, 0.2325, 0.2742], ["Nb", "4a", 0.3784, 0.2998, 0.0877], ["As", "4a", 0.4628, 0.1658, 0.8279], ["Se", "4a", 0.0268, 0.1659, 0.6712], ["Se", "4a", 0.0874, 0.31, 0.0856], ["Se", "4a", 0.1132, 0.3379, 0.4324], ["Se", "4a", 0.1305, 0.0868, 0.3299], ["Se", "4a", 0.2024, 0.2122, 0.0195], ["Se", "4a", 0.2929, 0.4608, 0.029], ["Se", "4a", 0.3005, 0.4055, 0.2478], ["Se", "4a", 0.3229, 0.2586, 0.4736], ["Se", "4a", 0.3638, 0.1716, 0.2918], ["Se", "4a", 0.3907, 0.1115, 0.013], ["Se", "4a", 0.3954, 0.3221, 0.8352]], "relaxed_in": "r²SCAN+rVV10", "starting_structure": "a measured one from the Crystallography Open Database"}, "notes_on_the_results": {"notes": ["Band gap in GLLB-SC, by GPAW, on the structure that r²SCAN+rVV10 gave: 2.14 eV, indirect, from Γ to a point near k = (0.89, 0, −0.56). The least direct gap is 2.24 eV, at a point near k = (0.23, 0, 0.27). Here k is in the reciprocal axes of the conventional cell.", "The Kohn–Sham levels lie 1.50 eV apart, and the derivative discontinuity raises the empty ones by 0.64 eV.", "Band gap in r²SCAN+rVV10 itself, by our DFT code in the ground state: 1.41 eV, indirect, from Γ to a point near k = (0.89, 0, −0.56)."]}, "run_times": {"this_calculation": ["GPAW, GLLB-SC ground state and band-edge search (34 atoms, 12 k-points): 98 min on 16 vCPUs (AMD EPYC)."]}}